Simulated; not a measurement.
{"formula": "Ag4HfSe4", "space_group": "I-42m", "property": "large polarons", "method": {"name": "r²SCAN+rVV10, by Fröhlich's model and Feynman's solution of it, from the band masses, the Born charges and the vibrations at Γ, with the response to a field in r²SCAN", "program": "dft", "known_error": "In our tests on six simple semiconductors and halides, the electrons' coupling lay within 20% of the value that follows from measurements in five (listed by Devreese, arXiv:cond-mat/0004497) and was half of it in CuCl (whose measured phonon we took from memory), and holes, edges of d or f bands and compounds of Pb, Bi or Po weren't tested."}, "notes": ["Spin–orbit coupling is left out. Where an edge is made of the levels of Hf or Se, other than s levels, it can change that carrier's mass severalfold, and the other values change with the mass.", "Masses are in electron masses, at the polar phonons' energy from each band edge, and α is the Fröhlich coupling. The model leaves out short-range forces, which can trap a carrier whatever its α.", "Here k is in the reciprocal vectors of the cell that is given.", "The remaining notes are on the crystal's structure and ground state.", "r²SCAN+rVV10 puts Cu's and Ag's filled d levels too high, so such a compound's gap is typically 0.6 to 1.1 eV too narrow, and can close."], "caution": "Some of these results are doubtful; see the notes after them.", "values": {"electron_frohlich_coupling": null, "electron_polaron_binding_meV": null, "electron_polaron_mass_m_e": null, "hole_frohlich_coupling": null, "hole_polaron_binding_meV": null, "hole_polaron_mass_m_e": null, "mean_longitudinal_polar_phonon_meV": null}, "structure": {"cell": {"a": 6.243, "c": 11.747}, "sites": [["Ag", "4c", 0, 0.5, 0], ["Ag", "4e", 0, 0, 0.2668], ["Hf", "2a", 0, 0, 0], ["Se", "8i", 0.2349, 0.2349, 0.125]], "relaxed_in": "r²SCAN+rVV10", "starting_structure": "a calculated one from the Alexandria database"}, "ground_state": {"method": "r²SCAN+rVV10", "program": "dft", "energy_above_hull_meV_per_atom": 95, "magnetic_order": "none"}, "notes_on_the_results": {"notes": ["A polar vibration is so soft that the coupling depends on small errors in the forces. The lowest polar one lies at 14 cm⁻¹, and its kinetic energy is 73% Ag and 27% Se. Adding (2.5 meV)² to the square of each vibration's energy changes the coupling by more than our limit of 8%.", "ε∞ is 6.66 and ε₀ is 8.75, and 1/ε∞ − 1/ε₀, as a mean over directions, is 0.0356. The longitudinal polar modes that screen most lie between 2 and 31 meV. One mean stands for them only roughly. Of all this, only ε∞ counts as a value.", "Electrons, at Γ: the conductivity mass is 0.27, and α uses ⟨√m⟩² = 0.27. Summed over the polar modes, α is 0.82, and with a mean phonon of 10 meV the length √(ħ/2mω) is 38.0 Å. The polaron is bound by 8.1 meV, and its mass is 0.31. None of these numbers for the electrons counts as a value, since they rest on that soft vibration.", "Holes, at a point near k = (0.48, 0.48, 0): the conductivity mass is 1.7, and α uses ⟨√m⟩² = 2.5. Summed over the polar modes, α is 2.35, and with a mean phonon of 10 meV the length √(ħ/2mω) is 12.3 Å. The polaron is bound by 24.9 meV, and its mass is 3.8. With the band's anisotropy, the coupling is taken to add to the polaron's mass as α = 3.63 would in a round band. By direction and band, the masses run from about 0.70 to 13 or more, so one mass stands for them only roughly. None of these numbers for the holes counts as a value, since they rest on that soft vibration, and since in r²SCAN+rVV10 another valley at the zone-boundary point k = (0.5, 0.5, 0.5), or a flat stretch of the band, lies within 0.05 eV of their edge, and the model leaves that out.", "The lowest vibration at Γ, at 14 cm⁻¹, is too near zero to tell whether the crystal would distort.", "With so narrow a calculated gap, ε∞ and a light band's mass can be far off, and the polarons' values with them."]}, "run_times": {"this_property": ["r²SCAN+rVV10 finite-difference Γ-point phonons with their ground state (9 atoms, 75 k-points): 57 s on 16 vCPUs (Intel Xeon).", "r²SCAN DFPT permittivity and Born charges with their ground state (9 atoms, 75 k-points, further k-points of its own for the field's response): 24 s on 16 vCPUs (AMD EPYC).", "r²SCAN+rVV10 single point with band energies, 5 runs (9 atoms, 36 k-points): from 14 s (bands at 3 k-points) to 45 s (bands at 49 k-points) on 4 vCPUs (Intel Xeon), summing to 1.8 min.", "r²SCAN+rVV10 single point with band energies (9 atoms, 36 k-points, bands at 92 k-points): 15 s on 16 vCPUs (Intel Xeon).", "Together these used 33 vCPU-minutes."]}}